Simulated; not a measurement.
{"formula": "Ti2InC", "space_group": "P6_3/mmc", "property": "the optical frequencies, with the atoms that move in each", "method": {"name": "lattice dynamics at Γ, starting from the crystal as relaxed in optB86b-vdW", "program": "VASP 6.6.1", "run_in": "optB86b-vdW", "as_run": ["VASP calculated the vibrations at Γ from displacements in optB86b-vdW, for the relaxed crystal."], "in_general": "The harmonic frequencies at the zone centre of the primitive cell are calculated in the ground state's own method and magnetic order, for a metal or an insulator. They leave out the longitudinal shift, anharmonicity and the rest of the zone, so they can't show that a crystal is stable. Against 15 or more crystals' measurements, r²SCAN's and HSE06's highest frequency was typically 2 or 3% off, more if soft. Our DFT code gives the force constants, or VASP the forces on displaced atoms, from which our own scripts take them. The scripts impose the crystal's symmetry and the acoustic sum rule, and find the modes."}, "notes": ["VASP calculated the vibrations at Γ from displacements in optB86b-vdW, for the relaxed crystal."], "structure": {"cell": {"a": 3.126, "c": 14.072}, "sites": [["Ti", "4f", "1/3", "2/3", 0.5788], ["In", "2c", "1/3", "2/3", 0.25], ["C", "2a", 0, 0, 0]], "relaxed_in": "optB86b-vdW", "starting_structure": "a calculated one from the Materials Project"}, "values": {"lowest_optical_vibration_at_Γ_in_cm⁻¹": 67, "highest_vibration_at_Γ_without_the_longitudinal_shift_in_cm⁻¹": 637}, "notes_on_the_results": {"notes": ["Optical vibrations at Γ in cm⁻¹, each with the element that has the largest share of its kinetic energy: 67 (×2, 100% In), 85 (×2, 89% Ti), 98 (×2, 48% In), 127 (98% In), 146 (89% Ti), 197 (48% In), 261 (×2, 100% Ti), 265 (×2, 100% Ti), 366 (100% Ti), 375 (98% Ti), 583 (89% C), 592 (89% C), 636 (×2, 89% C), 637 (×2, 89% C).", "Each element's frequency in cm⁻¹, if one of its atoms moved in every primitive cell, all in step, with the other atoms held, as a root mean square over sites and directions: Ti 267, In 97 and C 587. That leaves out the forces between an atom and its own copies, the nearest 3.1 Å away, so an atom that moved alone could be far faster. The root mean square of all the frequencies at Γ, with the three acoustic ones as zero, is 352 cm⁻¹."]}, "run_times": {"this_calculation": ["VASP, optB86b-vdW forces in one displaced cell for Γ phonons, 5 runs (8 atoms, 1,024 k-points): 4.8 to 11 min each on 16 vCPUs, summing to 41 min."]}}